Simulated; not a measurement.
{"formula": "TiGeSi", "space_group": "Cmcm", "property": "orbital make-up of the electronic states", "method": {"name": "r²SCAN, with Löwdin's projections of the states", "program": "our DFT code", "known_error": "In our tests on 61 crystals, our DFT code and VASP agreed within 0.05 eV on a centre and 1 point on a share nine times in ten, but another choice of orbitals often changes a share by 10 to 60% of itself, and typically moves a centre by 0.1 eV, or by 0.3 for an early metal's d and 0.7 for a metal's p."}, "notes": ["Our DFT code projects the states on free atoms' orbitals, made orthogonal by Löwdin's method, and our own script averages over energy, so counts and shares are approximate.", "A shell's centre is the mean energy of the middle 80% of its filled states, over all its element's atoms, and its marks are the means around their 10% and 90% points. Its count includes its share of the bonds, so a formally empty shell has one too.", "Energies are from the Fermi level, and states are counted down to −17 eV. A shell may have gaps between its marks, so its centre is a mean and needn't be a level. Weight in a distant band can pull a mark far out, and the centre too.", "Densities of states are of both spins, and are converged to about 5%, except beside narrow peaks and in dips. Those at the Fermi level are averaged over about 0.1 eV, so beside a steep edge they take in its tail.", "The rest of the states lies in shells that aren't named, such as most elements' outer s, or in no orbital, as between the atoms. Most metals' empty p shells aren't projected on, so their neighbours' counts and shares take in part of that weight."], "values": {"filled_shells": {"Ti 3d": {"electrons_per_atom": 3.1, "centre_eV": -2.39, "lower_mark_eV": -6.4, "upper_mark_eV": -0.7}, "Ge 4s": {"electrons_per_atom": 1.4, "centre_eV": -9.3, "lower_mark_eV": -12.3, "upper_mark_eV": -4.1}, "Ge 4p": {"electrons_per_atom": 2.8, "centre_eV": -4.19, "lower_mark_eV": -9.2, "upper_mark_eV": -1.8}, "Si 3p": {"electrons_per_atom": 2.8, "centre_eV": -4.46, "lower_mark_eV": -9.8, "upper_mark_eV": -1.5}}, "states_at_the_fermi_level_per_eV_per_atom": 0.23, "mean_states_per_eV_per_atom_in_ranges_from_the_fermi_level": {"−1.5 to 0 eV": 0.32, "−0.3 to 0 eV": 0.2, "0 to 0.3 eV": 0.33, "0 to 1.5 eV": 0.53}, "shares_at_the_fermi_level_percent": {"Ti 3d": 75, "Si 3p": 11, "Ge 4p": 8, "Ge 4s": 1, "the rest": 6}, "states_at_the_fermi_level_per_eV_per_atom_of_its_element": {"Ti 3d": 0.51, "Ge 4s": 0.004, "Ge 4p": 0.057, "Si 3p": 0.074}}, "structure": {"cell": {"a": 3.575, "b": 14.085, "c": 3.608}, "sites": [["Ti", "4c", 0, 0.1088, 0.25], ["Ge", "4c", 0, 0.4366, 0.25], ["Si", "4c", 0, 0.7499, 0.25]], "relaxed_in": "r²SCAN", "starting_structure": "a calculated one from the Alexandria database"}, "ground_state": {"method": "r²SCAN", "program": "our DFT code", "energy_above_hull_meV_per_atom": 56, "magnetic_order": "none"}, "notes_on_the_results": {"notes": ["Within 1.5 eV of the Fermi level the density of states, per eV and atom and averaged over about 0.1 eV, is highest (1.00) at the upper end of that range. Within 1.5 eV of the Fermi level it is lowest (0.19) at −0.15 eV."]}, "run_times": {"this_property": ["Our DFT code, r²SCAN single point with density of states (6 atoms, 10×10×10 k-mesh, 6,498-point k-mesh for the density of states): 18 s on 16 vCPUs (AMD EPYC)."]}}